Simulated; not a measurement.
{"material": "amorphous Si₈₄B₁₆ oxynitride with 21% N", "family": "silicate glasses and oxynitrides", "design": {"base": "Si", "second": "B", "second_percent": 16, "third": null, "third_percent": 0, "fourth": null, "fourth_percent": 0, "nitrogen": 21}, "nominal_atomic_percent": {"B": 5.84, "N": 13.33, "O": 50.14, "Si": 30.68}, "method": "One cell of this glass, which learned potentials quenched from the melt and DFT then relaxed. One cell's values scatter about the glass's. Springs kept the hot anions from pairing. So fast a quench leaves more disorder than a real glass has, and the composition may really crystallise or unmix. VASP then calculated the cells in r²SCAN+rVV10 at one k-point, without spin. A cell counts as relaxed if no force is over 0.15 eV/Å. A learned potential proposes how the ions follow a strain or a field, and directions in which it slides are pinned. That can leave one cell's modulus a fifth too high. The moduli are Voigt's averages, an upper bound. Neighbours are counted within 1.32 times the cation's usual distance to its three nearest anions, and their means are over the cations. The mean bond length averages each kind of bond's median. The formation energy is from the elements' crystals and molecules, whose runs had their own cutoff and k-meshes, with no correction. The electrons' responses are plain r²SCAN's. The spectrum is of independent electrons on a finer mesh, with the empty bands raised by HSE06's shift. Tauc's line is fitted where α is 30,000 to 200,000 per cm, and no gap is given where it ends well below the cells' lowest transitions. The index is at 633 nm, from ε∞ in a finite field, with that spectrum's dispersion.", "check_against_measurements": {"summary": "Against measurements on dense films and bulk glasses of oxides and oxynitrides, this method's mean error, and its root-mean-square error in a change, were: density 1% low and 5% (45 cases); Young's modulus 18% low and 21% (29 cases); index 1% high and 3% (34 cases); dielectric constant κ 3% low and 37% (76 cases); Tauc gap 13% low and 23% (31 cases, and 1 with no value). Over amorphous materials of all sorts, they were 1% high and 2% for 50 bond lengths, and 1% high and 13% for 53 coordination numbers. No formation energy or thermal conductivity was compared.", "properties": {"density": {"bar": "met", "least_change_taken_as_resolved": "12%"}, "Young's modulus": {"bar": "missed, with an error in a change of 21% (23% among films), against a bar of 11% and 64% for predicting no change", "least_change_taken_as_resolved": "26%"}, "refractive index": {"bar": "missed, with an error in a change of 4.1% among films, against a bar of 3.5% and 19% for predicting no change", "least_change_taken_as_resolved": "7%"}, "dielectric constant κ": {"bar": "missed, with an error in a change of 37% (45% among films), against a bar of 15% and 90% for predicting no change", "least_change_taken_as_resolved": "45%"}, "Tauc gap": {"bar": "missed, with an error in a change of 23%, against a bar of 9% and 39% for predicting no change", "least_change_taken_as_resolved": "26%"}, "mean bond length": {"bar": "missed, with an error in a change of 2.7% among films, against a bar of 2% and 22% for predicting no change", "least_change_taken_as_resolved": "4%"}, "mean coordination number": {"bar": "missed, with an error in a change of 13% (15% among films), against a bar of 10% and 69% for predicting no change", "least_change_taken_as_resolved": "17%"}}}, "caution": "Some of these results are doubtful; see the notes after them.", "atoms_in_the_cell": {"B": 6, "N": 14, "O": 52, "Si": 32}, "density_g_per_cm3": 2.175, "youngs_modulus_gpa": 69.022, "mean_coordination": 3.816, "mean_bond_length_angstrom": 1.623, "formation_energy_ev_per_atom": -2.422, "static_dielectric_constant": 3.98, "refractive_index": 1.529, "tauc_gap_ev": 6.659, "bulk_modulus_gpa": 35.08, "shear_modulus_gpa": 29.444, "electronic_dielectric_constant": 2.306, "hse06_gap_between_levels_at_gamma_ev": 5.532, "failures": [], "structure_from_the_learned_potential": {"cubic_cell_side_angstrom": 11.505, "positions_angstrom": {"B": [[11.236, 7.36, 3.735], [8.769, 10.952, 5.857], [0.948, 6.717, 1.789], [5.491, 6.579, 2.231], [1.76, 8.497, 3.077], [1.184, 10.745, 10.568]], "N": [[3.641, 2.428, 10.18], [0.628, 5.266, 6.682], [3.481, 0.754, 8.003], [9.725, 5.147, 0.377], [8.023, 10.71, 4.659], [11.132, 6.824, 2.384], [6.588, 1.372, 7.428], [4.763, 3.419, 7.884], [1.917, 0.011, 9.735], [10.496, 6.821, 4.867], [0.423, 10.006, 11.297], [5.224, 10.011, 4.155], [8.466, 7.112, 1.193], [4.794, 1.583, 5.699]], "O": [[1.005, 3.117, 2.278], [9.942, 0.2, 5.832], [4.532, 11.294, 10.369], [7.794, 5.972, 5.097], [0.72, 8.295, 3.953], [10.059, 4.545, 9.299], [2.746, 9.386, 3.356], [2.979, 11.107, 5.36], [3.357, 8.53, 5.754], [7.625, 1.858, 4.8], [7.473, 11.014, 9.393], [4.971, 10.445, 1.451], [8.192, 10.595, 7.033], [11.016, 0.937, 0.98], [5.041, 5.548, 1.454], [0.56, 3.738, 11.204], [7.319, 9.295, 0.089], [4.465, 5.013, 10.243], [1.371, 5.588, 1.178], [3.333, 4.765, 6.169], [6.558, 0.476, 2.847], [7.502, 9.06, 2.853], [6.132, 3.744, 5.69], [0.257, 3.592, 4.604], [5.826, 7.698, 1.528], [8.843, 6.852, 9.841], [2.34, 2.136, 4.558], [6.942, 5.566, 11.009], [11.447, 6.273, 10.076], [2.666, 6.885, 7.639], [5.621, 6.464, 3.611], [4.394, 1.278, 0.914], [9.143, 1.133, 2.901], [9.344, 10.858, 11.22], [9.371, 1.041, 8.188], [5.493, 6.057, 6.31], [5.634, 3.402, 0.31], [9.699, 4.463, 5.794], [10.5, 10.459, 2.174], [0.544, 0.219, 7.422], [11.111, 2.524, 6.889], [6.722, 8.232, 5.333], [0.732, 8.065, 6.54], [3.042, 3.616, 0.94], [2.429, 4.485, 8.645], [1.879, 7.7, 1.978], [9.209, 5.17, 3.128], [2.281, 9.683, 7.802], [3.977, 0.679, 3.263], [0.177, 1.062, 3.615], [10.163, 6.849, 7.602], [6.807, 0.324, 0.145]], "Si": [[2.249, 5.338, 7.265], [7.307, 8.344, 1.42], [7.78, 10.726, 10.956], [10.604, 0.57, 2.525], [3.599, 9.724, 4.695], [1.485, 3.992, 1.028], [11.202, 3.913, 6.074], [1.993, 11.262, 7.999], [0.981, 2.461, 3.746], [3.506, 1.045, 4.756], [4.178, 2.71, 0.274], [10.721, 10.847, 0.558], [9.696, 6.054, 1.847], [10.127, 6.212, 9.067], [6.865, 9.466, 4.308], [5.231, 0.04, 0.297], [4.797, 1.68, 7.424], [6.429, 2.14, 5.807], [5.533, 4.99, 11.501], [7.867, 0.327, 8.058], [3.82, 3.87, 9.236], [11.273, 6.781, 6.41], [6.359, 6.667, 5.069], [4.935, 4.517, 6.504], [3.435, 0.809, 9.718], [9.276, 5.584, 4.694], [2.277, 8.302, 6.954], [7.88, 0.646, 3.744], [8.423, 6.164, 11.257], [10.933, 4.79, 10.708], [5.16, 11.158, 2.898], [10.621, 0.992, 7.118]]}}, "structure_relaxed_by_dft": {"cubic_cell_side_angstrom": 11.5, "positions_angstrom": {"B": [[11.234, 7.358, 3.735], [8.771, 10.954, 5.855], [0.952, 6.717, 1.786], [5.467, 6.584, 2.241], [1.773, 8.496, 3.084], [1.2, 10.715, 10.564]], "N": [[3.652, 2.428, 10.178], [0.619, 5.272, 6.675], [3.48, 0.762, 8.005], [9.735, 5.149, 0.368], [8.024, 10.712, 4.658], [11.134, 6.823, 2.383], [6.589, 1.368, 7.404], [4.757, 3.421, 7.877], [1.925, 0.007, 9.738], [10.475, 6.824, 4.861], [0.435, 9.976, 11.289], [5.216, 10.015, 4.166], [8.463, 7.101, 1.211], [4.793, 1.579, 5.688]], "O": [[1.001, 3.127, 2.274], [9.94, 0.218, 5.83], [4.552, 11.294, 10.357], [7.772, 5.97, 5.04], [0.735, 8.282, 3.963], [10.051, 4.538, 9.282], [2.741, 9.408, 3.359], [2.971, 11.119, 5.372], [3.344, 8.53, 5.753], [7.631, 1.869, 4.782], [7.477, 11.017, 9.393], [4.974, 10.435, 1.451], [8.191, 10.598, 7.033], [11.031, 0.914, 0.967], [5.018, 5.555, 1.455], [0.57, 3.725, 11.178], [7.318, 9.281, 0.092], [4.465, 5.007, 10.237], [1.352, 5.583, 1.161], [3.323, 4.766, 6.163], [6.545, 0.482, 2.853], [7.489, 9.07, 2.857], [6.111, 3.746, 5.667], [0.229, 3.589, 4.596], [5.822, 7.696, 1.535], [8.837, 6.846, 9.845], [2.33, 2.151, 4.563], [6.939, 5.563, 11.026], [11.45, 6.261, 10.053], [2.656, 6.884, 7.648], [5.575, 6.478, 3.621], [4.399, 1.272, 0.916], [9.147, 1.121, 2.88], [9.348, 10.834, 11.216], [9.371, 1.044, 8.189], [5.49, 6.056, 6.317], [5.638, 3.404, 0.323], [9.681, 4.469, 5.803], [10.511, 10.435, 2.175], [0.547, 0.219, 7.426], [11.118, 2.529, 6.892], [6.718, 8.232, 5.34], [0.723, 8.068, 6.548], [3.043, 3.613, 0.939], [2.418, 4.478, 8.642], [1.901, 7.685, 1.991], [9.24, 5.135, 3.124], [2.282, 9.677, 7.813], [3.954, 0.674, 3.254], [0.188, 1.057, 3.603], [10.143, 6.851, 7.596], [6.82, 0.319, 0.159]], "Si": [[2.238, 5.339, 7.265], [7.305, 8.339, 1.43], [7.784, 10.711, 10.951], [10.611, 0.555, 2.517], [3.592, 9.734, 4.703], [1.484, 3.99, 1.016], [11.188, 3.919, 6.075], [2.002, 11.262, 7.995], [0.974, 2.469, 3.741], [3.499, 1.059, 4.75], [4.183, 2.707, 0.28], [10.729, 10.815, 0.553], [9.704, 6.036, 1.848], [10.116, 6.208, 9.058], [6.86, 9.47, 4.318], [5.241, 0.037, 0.297], [4.8, 1.68, 7.415], [6.428, 2.144, 5.784], [5.523, 4.991, 0.004], [7.861, 0.335, 8.056], [3.813, 3.867, 9.23], [11.255, 6.789, 6.403], [6.34, 6.67, 5.068], [4.928, 4.516, 6.502], [3.438, 0.806, 9.721], [9.265, 5.579, 4.685], [2.271, 8.301, 6.958], [7.883, 0.648, 3.733], [8.42, 6.16, 11.264], [10.936, 4.777, 10.689], [5.149, 11.153, 2.899], [10.623, 0.997, 7.12]]}}, "notes_on_the_results": {"known_limit": "Over the 6 cells of amorphous Si₈₄B₁₆ oxynitride with 21% N, 8 of the 36 B atoms have only two neighbours. The learned potential's fast quench often leaves such atoms, so boron's coordination here, and the properties that depend on it, needn't be a real glass's."}, "run_times": ["melt and quench on the learned potential PET-MAD-S 1.6 (with VASP's single points, to correct its pressure), 6 runs (96 to 104 atoms): 6,336 to 7,091 s each on 4 vCPUs (AMD EPYC).", "r²SCAN+rVV10 relaxation in VASP, 6 runs (96 to 104 atoms): 211 to 835 s each on 16 vCPUs (AMD EPYC, Intel Xeon).", "r²SCAN response to a field in VASP, 4 runs (104 atoms): 699 to 1,884 s each on 16 vCPUs (AMD EPYC, Intel Xeon).", "r²SCAN+rVV10 force constants in VASP, 4 runs (104 atoms): 405 to 801 s each on 16 vCPUs (AMD EPYC, Intel Xeon).", "r²SCAN+rVV10 elastic constants in VASP, 6 runs (96 to 104 atoms): 689 to 1,688 s each on 16 vCPUs (AMD EPYC, Intel Xeon).", "HSE06 levels in VASP, 4 runs (104 atoms): 131 to 311 s each on 16 vCPUs (AMD EPYC).", "r²SCAN optical spectrum in VASP, 4 runs (104 atoms): 382 to 1,091 s each on 16 vCPUs (AMD EPYC, Intel Xeon)."]}